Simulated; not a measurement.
{"guest": "B", "face": "Ti₅Si₃(0001)", "about": "B in place of Si, from the face inwards. That bears on whether it gathers at the face of a growing film of Ti5Si3, or is buried in it. The face was cut from the crystal with a = 7.44, c = 5.10 Å, with Si and Ti outermost. In r²SCAN+rVV10 a thinner clean slab has a lower magnetic state, which isn't used.", "method": "Plane-wave PAW DFT in VASP 6.6.1, with its usual datasets at 450 eV. rev-vdW-DF2 made the structures, from the proposals of the learned potential PET-MAD. RPBE, BEEF-vdW and r²SCAN+rVV10 are single points on those, with all lengths scaled to each one's own lattice. The face is an ideal one, in a small cell with no other defect, and energies are electronic unless they say otherwise. The slab is Ti28Si18, 12.8 Å thick with its lowest 16 atoms held, in a cell of 0.48 nm² by 26.3 Å. Its k-mesh is 3×3 for structures and 5×5 for energies, which are extrapolated from a Gaussian smearing of 0.2 eV, and have a dipole correction. The slab's runs have no spin, and each state was tested for a magnet from one start in rev-vdW-DF2. Against rev-vdW-DF2's, lengths are +1.1% in RPBE, +0.2% in BEEF-vdW, +0.0% in r²SCAN+rVV10. The guest is counted from BH3 less 3/2 H2, in the gas, and the atom that it replaces from solid Si, which needn't be in equilibrium with this compound.", "search": "One Si atom was replaced in each of 3 of its planes. At each site, PET-MAD relaxed 32 starts up to 1.5 Å off the site, and DFT the lowest one or two that stayed within 2.4 Å of it and left the other atoms on theirs. Any structure in which whole planes of the film had slid was set aside, even if lower, since these values are for the unfaulted film. The guest may be lower between the atoms, on top of the face, or where a neighbour has filled the site, none of which is sought here, and nor is any barrier.", "known_errors": ["Our check against measurements, mostly quoted ones, had only lone atoms in pure metals, with no halogen and only two on a lattice site. It added the interstitials' zero-point energies. For the deepest H's energy against the enthalpy of solution in the bulk, in 14 cases (H), rev-vdW-DF2 was off by a mean 0.11 eV (24% of their mean size), and by 21% in the changes between them, which met our mark. The first figure is 42% in RPBE, 52% in BEEF-vdW and 23% in r²SCAN+rVV10. For the face's state against the deepest, beside the enthalpy of segregation, in 15 cases (C, S, Si and H), rev-vdW-DF2 was off by a mean 0.29 eV (23% of their mean size), and by 56% in the changes between them, which missed our mark. The first figure is 25% in RPBE, 25% in BEEF-vdW and 30% in r²SCAN+rVV10. Those on a lattice site were off by 0.70 eV (50%) and 0.75 eV (79%), against measurements that we had marked beforehand as weak.", "In random samples, the differences between a case's states and tops moved by a mean 0.01 eV (1% of their mean size) and at most 0.10 eV, in 174 cases, with two more k-points each way in rev-vdW-DF2. Lone atoms' formation energies then moved by a mean 0.01 eV (1% of their mean size) and at most 0.14 eV, in 171 cases. The Bader charges' grid wasn't tested.", "Our DFT code, a second code with its own datasets, differed on the energies between states and tops by a mean 0.02 eV (1% of their mean size) and at most 0.14 eV, in 122 cases, and in r²SCAN+rVV10 by a mean 0.02 eV (1% of their mean size) and at most 0.15 eV, in 122 cases. It didn't repeat the formation energies.", "On lattice sites, a larger slab moved those differences in rev-vdW-DF2 by a mean 0.11 eV (13% of their mean size) and at most 0.53 eV, in 18 cases, and the formation energies by a mean 0.09 eV (5% of their mean size) and at most 0.59 eV, in 20 cases.", "Between the atoms, a larger slab moved those differences in rev-vdW-DF2 by a mean 0.08 eV (4% of their mean size) and at most 0.37 eV, in 9 cases, and the formation energies by a mean 0.05 eV (4% of their mean size) and at most 0.20 eV, in 9 cases.", "With three times the starts, on the same potential, 1 of 119 states and 1 of 15 tops were new or over 0.05 eV lower."], "sites": [{"site_under_the_outermost_atoms_Å": 0.0, "the_guest_lies": "in the site", "formation_energy_eV": {"rev-vdW-DF2": 0.16, "RPBE": 0.41, "BEEF-vdW": 0.32, "r²SCAN+rVV10": 0.26, "range": "0.25 eV, 87% of their mean size", "signs": "agree"}, "energy_over_that_at_5.1_Å_eV": {"rev-vdW-DF2": 0.06, "RPBE": 0.01, "BEEF-vdW": 0.0, "r²SCAN+rVV10": 0.03, "range": "0.06 eV, of values near zero", "signs": "too near zero to tell"}, "in_rev-vdW-DF2": {"move_off_the_site_Å": 0.5, "height_over_the_clean_face's_outermost_atoms_Å": -0.39, "nearest_neighbours_Å": {"Ti": [2.22, 2.22, 2.3, 2.34, 2.35]}, "bader_charge_e": -1.57, "largest_move_of_a_film_atom_Å": 0.32, "it_and_its_neighbours_Å": "B 0.00 0.00 -0.39; Ti 0.56 2.14 -0.14; Ti -2.13 0.58 -0.14; Ti -0.37 0.64 -2.57; Ti 2.24 -0.04 -1.09; Ti -1.09 -1.96 -1.09"}}, {"site_under_the_outermost_atoms_Å": 2.6, "the_guest_lies": "in the site", "formation_energy_eV": {"rev-vdW-DF2": 0.07, "RPBE": 0.37, "BEEF-vdW": 0.29, "r²SCAN+rVV10": 0.2, "range": "0.30 eV, 129% of their mean size", "signs": "agree"}, "energy_over_that_at_5.1_Å_eV": {"rev-vdW-DF2": -0.03, "RPBE": -0.03, "BEEF-vdW": -0.03, "r²SCAN+rVV10": -0.03, "range": "0.00 eV, of values near zero", "signs": "too near zero to tell"}, "in_rev-vdW-DF2": {"move_off_the_site_Å": 0.13, "height_over_the_clean_face's_outermost_atoms_Å": -2.63, "nearest_neighbours_Å": {"Ti": [2.39, 2.39, 2.41, 2.53, 2.53, 2.59, 2.64, 2.68, 2.68]}, "bader_charge_e": -1.74, "largest_move_of_a_film_atom_Å": 0.2, "it_and_its_neighbours_Å": "B 0.00 0.00 -2.63; Ti -1.84 -1.53 -2.62; Ti -1.84 1.53 -2.62; Ti -0.84 0.00 -0.37; Ti 0.88 -2.04 -3.84; Ti 0.88 2.04 -3.84; Ti -0.92 0.00 -5.05; Ti 2.64 0.00 -2.59; Ti 0.92 -2.07 -1.19; Ti 0.92 2.07 -1.19"}}, {"site_under_the_outermost_atoms_Å": 5.1, "the_guest_lies": "in the site", "formation_energy_eV": {"rev-vdW-DF2": 0.1, "RPBE": 0.4, "BEEF-vdW": 0.32, "r²SCAN+rVV10": 0.23, "range": "0.30 eV, 114% of their mean size", "signs": "agree"}, "in_rev-vdW-DF2": {"move_off_the_site_Å": 0.1, "height_over_the_clean_face's_outermost_atoms_Å": -5.17, "nearest_neighbours_Å": {"Ti": [2.4, 2.4, 2.54, 2.54, 2.56, 2.56, 2.62, 2.63, 2.63]}, "bader_charge_e": -1.72, "largest_move_of_a_film_atom_Å": 0.14, "it_and_its_neighbours_Å": "B 0.00 0.00 -5.17; Ti 0.41 2.36 -5.16; Ti -2.25 0.83 -5.16; Ti 2.19 0.27 -3.92; Ti -1.33 -1.77 -3.92; Ti 2.22 0.28 -6.40; Ti -1.35 -1.79 -6.40; Ti -0.47 0.81 -7.61; Ti -0.48 0.84 -2.73; Ti 1.32 -2.28 -5.14"}}], "run_times": ["rev-vdW-DF2 single points on a crystal at several volumes in VASP, 2 runs (2 to 16 atoms): 395 to 1,258 s each on 16 vCPUs (AMD EPYC, Intel Xeon).", "RPBE single points on a crystal at several volumes in VASP, 2 runs (2 to 16 atoms): 23 to 595 s each on 16 vCPUs (AMD EPYC).", "BEEF-vdW single points on a crystal at several volumes in VASP, 2 runs (2 to 16 atoms): 395 to 1,285 s each on 16 vCPUs (AMD EPYC, Intel Xeon).", "r²SCAN+rVV10 single points on a crystal at several volumes in VASP, 2 runs (2 to 16 atoms): 367 to 1,272 s each on 16 vCPUs (AMD EPYC, Intel Xeon).", "a search with the learned potential PET-MAD, 4 runs (46 atoms): 36 to 62 s each on 16 vCPUs (AMD EPYC).", "rev-vdW-DF2 relaxation of a slab in VASP, with the learned potential PET-MAD choosing the steps, 5 runs (46 atoms): 673 to 848 s each on 16 vCPUs (AMD EPYC, Intel Xeon).", "rev-vdW-DF2 single point on a slab in VASP, with Bader's charges by critic2, 4 runs (46 atoms): 818 to 1,152 s each on 16 vCPUs (AMD EPYC, Intel Xeon).", "RPBE, BEEF-vdW and r²SCAN+rVV10 single points on a slab in VASP, 4 runs (46 atoms): 2,999 to 4,375 s each on 16 vCPUs (AMD EPYC, Intel Xeon).", "rev-vdW-DF2 test for spin in VASP, 4 runs (46 atoms): 2,069 to 6,498 s each on 16 vCPUs (AMD EPYC, Intel Xeon).", "rev-vdW-DF2 relaxation of a molecule, and its single points in four functionals, in VASP, 2 runs (2 to 4 atoms): 132 to 462 s each on 16 vCPUs (AMD EPYC)."]}